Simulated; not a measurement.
{"formula": "C19H15BINO2", "space_group": "P-1", "property": "orbital make-up of the electronic states", "method": {"name": "r²SCAN+rVV10, with Löwdin's projections of the states", "program": "our DFT code", "known_error": "In our tests on 61 crystals, our DFT code and VASP agreed within 0.05 eV on a centre and 1 point on a share nine times in ten, but another choice of orbitals often changes a share by 10 to 60% of itself, and typically moves a centre by 0.1 eV, or by 0.3 for an early metal's d and 0.7 for a metal's p."}, "notes": ["Our DFT code projects the states on free atoms' orbitals, made orthogonal by Löwdin's method, and our own script averages over energy, so counts and shares are approximate.", "A shell's centre is the mean energy of the middle 80% of its filled states, over all its element's atoms, and its marks are the means around their 10% and 90% points. Its count includes its share of the bonds, so a formally empty shell has one too.", "What a shell has below the lowest energy that is counted, as in the 2s bands of N, O and F, is left out, so its count can be short.", "Energies are from the valence-band top, and states are counted down to −12 eV. A shell may have gaps between its marks, so its centre is a mean and needn't be a level. Weight in a distant band can pull a mark far out, and the centre too.", "The shares of the highest filled and the lowest empty state are means over any states that are degenerate with them. Those within 0.3 eV can differ, since a flatter band nearby can outweigh that state.", "The rest of the states lies in shells that aren't named, such as most elements' outer s, or in no orbital, as between the atoms.", "These states are calculated without spin–orbit coupling, which would split I 5p.", "The remaining notes are on the crystal's structure and ground state.", "In a crystal of molecules, the gap in r²SCAN+rVV10 was typically 35 to 45% narrower than by G₀W₀ in our tests."], "structure": {"cell": {"a": 7.21, "b": 10.883, "c": 11.531, "alpha": 108.98, "beta": 102.67, "gamma": 97.83}, "sites": [["C", "2i", -0.0049, 0.0143, 0.3333], ["C", "2i", 0.0344, 0.1562, 0.175], ["C", "2i", 0.0525, 0.3518, 0.7947], ["C", "2i", 0.0708, 0.4877, 0.8096], ["C", "2i", 0.104, 0.8249, 0.7573], ["C", "2i", 0.1214, 0.8961, 0.6783], ["C", "2i", 0.1421, 0.3159, 0.8922], ["C", "2i", 0.1314, -0.003, 0.2643], ["C", "2i", 0.1546, 0.0671, 0.184], ["C", "2i", 0.1792, 0.5857, 0.9227], ["C", "2i", 0.255, 0.4147, 0.0107], ["C", "2i", 0.2743, 0.5525, 0.0261], ["C", "2i", 0.3127, 0.3413, 0.5471], ["C", "2i", 0.3391, 0.4798, 0.5714], ["C", "2i", 0.3867, 0.6486, 0.143], ["C", "2i", 0.4027, 0.2978, 0.6388], ["C", "2i", 0.45, 0.4694, 0.2169], ["C", "2i", 0.477, 0.6097, 0.2408], ["C", "2i", 0.4554, 0.5719, 0.6854], ["H", "2i", -0.0204, 0.958, 0.3941], ["H", "2i", -0.0019, 0.5133, 0.7306], ["H", "2i", 0.0338, 0.7242, 0.2959], ["H", "2i", 0.0476, 0.212, 0.1133], ["H", "2i", 0.1298, 0.2122, 0.8814], ["H", "2i", 0.1968, 0.7561, 0.7663], ["H", "2i", 0.1963, 0.6907, 0.9374], ["H", "2i", 0.2218, 0.9266, 0.2726], ["H", "2i", 0.222, 0.2704, 0.4552], ["H", "2i", 0.2679, 0.513, 0.4976], ["H", "2i", 0.3502, 0.2176, 0.0747], ["H", "2i", 0.4038, 0.7535, 0.1567], ["H", "2i", 0.382, 0.192, 0.622], ["H", "2i", 0.464, 0.9111, 0.0399], ["H", "2i", 0.4783, 0.6777, 0.7033], ["B", "2i", 0.3073, 0.04, 0.1052], ["O", "2i", 0.3684, 0.9243, 0.0895], ["O", "2i", 0.3786, 0.1254, 0.0527], ["N", "2i", 0.3413, 0.3763, 0.1047], ["I", "2i", 0.3211, 0.8623, 0.5691]], "relaxed_in": "r²SCAN+rVV10", "starting_structure": "a measured one from the Crystallography Open Database"}, "values": {"filled_shells": {"C 2p": {"electrons_per_atom": 2.8, "centre_eV": -4.81, "lower_mark_eV": -9.6, "upper_mark_eV": -1.1}, "H 1s": {"electrons_per_atom": 0.7, "centre_eV": -6.03, "lower_mark_eV": -9.9, "upper_mark_eV": -3.2}, "B 2p": {"electrons_per_atom": 1.3, "centre_eV": -5.07, "lower_mark_eV": -8.3, "upper_mark_eV": -2.6}, "O 2p": {"electrons_per_atom": 4.9, "centre_eV": -4.3, "lower_mark_eV": -8.5, "upper_mark_eV": -1.9}, "N 2p": {"electrons_per_atom": 3.6, "centre_eV": -4.02, "lower_mark_eV": -9.5, "upper_mark_eV": -0.8}, "I 5p": {"electrons_per_atom": 4.9, "centre_eV": -1.86, "lower_mark_eV": -4.6, "upper_mark_eV": -0.7}}, "shares_within_0.3_eV_of_the_valence_band_top_percent": {"C 2p": 85, "N 2p": 14, "the rest": 1}, "shares_within_0.3_eV_of_the_conduction_band_bottom_percent": {"C 2p": 83, "N 2p": 14, "the rest": 3}, "shares_of_the_highest_filled_state_percent": {"C 2p": 83, "N 2p": 16, "I 5p": 1, "the rest": 1}, "shares_of_the_lowest_empty_state_percent": {"C 2p": 84, "N 2p": 13, "the rest": 3}}, "ground_state": {"method": "r²SCAN+rVV10", "program": "our DFT code", "energy_above_hull_meV_per_atom": 208, "magnetic_order": "none"}, "notes_on_the_results": {"notes": ["The remaining notes are on the crystal's structure and ground state.", "Its volume ends 9% smaller than in the measured structure from which it began. The calculation leaves out thermal and zero-point expansion."]}, "run_times": {"this_property": ["Our DFT code, r²SCAN+rVV10 single point with density of states (78 atoms, 36 k-points, 288-point k-mesh for the density of states): 2.7 min on 16 vCPUs (AMD EPYC)."]}}